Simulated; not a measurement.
{"formula": "LaZnAs2", "space_group": "P4/nmm", "property": "optical response and colour of a metal", "method": {"name": "r²SCAN", "program": "dft", "known_error": "In our tests on 21 metals, its reflectance near 633 nm missed the measured one by 4 percentage points in the median, but by 19 to 28 in copper, TiN and AuAl₂, and in an earlier test by 38 in VN."}, "notes": ["The spectrum is that of independent particles, without local fields or spin–orbit coupling. The free electrons' damping isn't calculated, but taken as 0.1 eV. The transitions between bands are smeared by 0.1 eV, and their lifetimes, which would smooth peaks and dips, are left out.", "A reflectance is a flat surface's at normal incidence, and the colour is that of its mirror reflection in daylight. They and ε are means over polarisations. The film is free-standing and has that mean ε, and the sunlight is AM1.5G. The sphere is far smaller than the wavelength, and a value for a range is a mean over photon energy. The dip is the lowest clear local minimum from 390 to 750 nm, and its place is only rough.", "r²SCAN misplaces the f levels of La, so the transitions from or to them are unreliable.", "The lowest plasmon is taken as the first energy at which ε₁ rises through zero with an ε₂ under 2, or under 5 if that zero is sharp. The strongest peak of energy loss can lie far higher. Over 8 eV ε₁ often grazes zero, so the plasmon can be many eV wide, and another zero could have counted. Its energy hasn't been tested against measurement."], "structure": {"origin_choice": 2, "cell": {"a": 4.156, "c": 10.322}, "sites": [["La", "2c", 0.25, 0.25, 0.284], ["Zn", "2a", 0.75, 0.25, 0], ["As", "2b", 0.75, 0.25, 0.5], ["As", "2c", 0.25, 0.25, 0.8522]], "relaxed_in": "r²SCAN", "starting_structure": "a calculated one from the Alexandria database"}, "values": {"unscreened_plasma_energy_of_free_electrons_eV": 3.76, "least_unscreened_plasma_energy_over_polarisations_eV": 1.95, "polarisation_of_plasmon_and_onset": "across c", "lowest_plasmon_eV": 14.29, "interband_onset_eV": null, "reflectance_percent": {"450 nm": 43, "550 nm": 34, "633 nm": 30, "650 nm": 31}, "permittivity_at_633_nm": {"ε1": 6.4, "ε2": 5.7}, "dip_in_reflectance": {"wavelength_nm": 630, "reflectance_percent": 29}, "interband_ε2": {"0.5 eV": 42, "0.75 eV": 28, "1 eV": 25, "1.25 eV": 16, "1.5 eV": 8.8, "2 eV": 5.6, "3 eV": 15, "5 eV": 9.6}, "colour_CIELAB": {"L*": 65, "a*": -2, "b*": -10, "C*": 11}, "sunlight_absorbed_by_an_opaque_piece_percent": 52, "daylight_through_a_10_nm_film_percent": 44, "width_of_hyperbolic_range_eV": 0.0, "absorption_of_a_small_sphere_in_water_um2_per_um3": {"400 to 700 nm": 11, "700 to 1350 nm": 8.2}, "mean_interband_ε2_from_800_to_2500_nm": 23}, "ground_state": {"method": "r²SCAN", "program": "dft", "energy_above_hull_meV_per_atom": 134, "magnetic_order": "none"}, "notes_on_the_results": {"notes": ["The free electrons' plasma energy is 3.76 eV (4.4 across c and 1.9 along c). The plasmon is given for light polarised across c, where the crystal conducts best. That polarisation's ε₁ first rises through zero at 1.85 eV, but with an ε₂ of 6.0 that is too damped to count as a plasmon. The lowest zero that is sharp, or has little loss, is the plasmon at 14.29 eV.", "Up to 8 eV, the mean ε₂ of the transitions between bands has a local peak of 21 at 3.8 eV. For light polarised across c, the ε₂ of the transitions between bands is already over 1 at 0.3 eV, the lowest energy that is looked at, so no onset is given. A clear window, in which it stays under 1 just above the plasmon, is looked for only where the plasmon lies under 5 eV.", "At 633 nm, depending on the polarisation, it reflects 26% across c and 36% along c, a contrast of 9 points by the unrounded values.", "Between 0.5 and 5 eV, a small sphere of it in water absorbs with its most prominent peak at 1.79 eV, where its cross-section for each volume is 19 μm² per μm³ and ε is −1.5 + 6.6i for the polarisation that absorbs most. By 5 eV that cross-section has risen further, to 55. The sphere's plasmon needs ε₁ near −3.5 and a small ε₂.", "From 0.41 eV to 1.85 eV, ε₁ is negative for one polarisation and positive for another, and that is the widest of several such stretches. But to count as hyperbolic it has to be larger in size than ε₂ in both, and no such range is 0.05 eV wide. Within that stretch it comes nearest at 1.40 eV, where ε is −12 + 14i across c and 9.1 + 6.9i along c."]}, "run_times": {"this_property": ["r²SCAN single point with independent-particle optics (8 atoms, 384 k-points, 192-point k-mesh for the optics, 129 bands, k·p interpolation between the k-points): 87 s on 4 vCPUs (Intel Xeon)."]}}